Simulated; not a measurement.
{"formula": "ScAu6In", "space_group": "C2/m", "property": "optical response and colour of a metal", "method": {"name": "r²SCAN", "program": "dft", "known_error": "In our tests on 21 metals, its reflectance near 633 nm missed the measured one by 4 percentage points in the median, but by 19 to 28 in copper, TiN and AuAl₂, and in an earlier test by 38 in VN."}, "notes": ["The spectrum is that of independent particles, without local fields or spin–orbit coupling. The free electrons' damping isn't calculated, but taken as 0.1 eV. The transitions between bands are smeared by 0.1 eV, and their lifetimes, which would smooth peaks and dips, are left out.", "A reflectance is a flat surface's at normal incidence, and the colour is that of its mirror reflection in daylight. They and ε are means over polarisations. The film is free-standing and has that mean ε, and the sunlight is AM1.5G. The sphere is far smaller than the wavelength, and a value for a range is a mean over photon energy.", "r²SCAN puts the filled d bands of Au too high, so any transitions from them begin too low, in a true metal by some tenths of an eV.", "The lowest plasmon is taken as the first energy at which ε₁ rises through zero with an ε₂ under 2, or under 5 if that zero is sharp. The strongest peak of energy loss can lie far higher. Over 8 eV ε₁ often grazes zero, so the plasmon can be many eV wide, and another zero could have counted. Its energy hasn't been tested against measurement."], "structure": {"cell": {"a": 9.339, "b": 4.173, "c": 8.264, "beta": 115.55}, "sites": [["Sc", "2a", 0, 0, 0], ["Au", "4i", 0.242, 0, 0.3677], ["Au", "4i", 0.2576, 0, 0.8816], ["Au", "4i", 0.4975, 0, 0.2482], ["In", "2c", 0, 0, 0.5]], "relaxed_in": "r²SCAN", "starting_structure": "a calculated one from the Alexandria database"}, "values": {"unscreened_plasma_energy_of_free_electrons_eV": 4.79, "least_unscreened_plasma_energy_over_polarisations_eV": 4.13, "polarisation_of_plasmon_and_onset": "in the direction in which the crystal conducts best", "lowest_plasmon_eV": 10.48, "interband_onset_eV": null, "reflectance_percent": {"450 nm": 59, "550 nm": 64, "633 nm": 67, "650 nm": 67}, "permittivity_at_633_nm": {"ε1": -11, "ε2": 25}, "interband_ε2": {"0.5 eV": 65, "0.75 eV": 43, "1 eV": 40, "1.25 eV": 48, "1.5 eV": 39, "2 eV": 24, "3 eV": 13, "5 eV": 5.9}, "plasmonic_quality_−ε1/ε2_at_633_nm": 0.46, "colour_CIELAB": {"L*": 84, "a*": 1, "b*": 5, "C*": 5}, "sunlight_absorbed_by_an_opaque_piece_percent": 34, "daylight_through_a_10_nm_film_percent": 21, "width_of_hyperbolic_range_eV": 0.0, "absorption_of_a_small_sphere_in_water_um2_per_um3": {"400 to 700 nm": 15, "700 to 1350 nm": 3.4}, "mean_interband_ε2_from_800_to_2500_nm": 45}, "ground_state": {"method": "r²SCAN", "program": "dft", "energy_above_hull_meV_per_atom": 29, "magnetic_order": "none"}, "notes_on_the_results": {"notes": ["The free electrons' plasma energy is 4.79 eV (5.1 along b, 5.0 at 22° from a and 4.1 at 47° from c). The plasmon is given for light polarised in the direction in which the crystal conducts best. That polarisation's ε₁ first rises through zero at 0.96 eV, but with an ε₂ of 43 that is too damped to count as a plasmon. The lowest zero that is sharp, or has little loss, is the plasmon at 10.48 eV.", "Up to 8 eV, the mean ε₂ of the transitions between bands has a local peak of 49 at 1.2 eV. For light polarised in the direction in which the crystal conducts best, the ε₂ of the transitions between bands is already over 1 at 0.3 eV, the lowest energy that is looked at, so no onset is given. A clear window, in which it stays under 1 just above the plasmon, is looked for only where the plasmon lies under 5 eV.", "At 633 nm, depending on the polarisation, the reflectance runs from 63 to 69%, a contrast of 7 points by the unrounded values.", "The absorption of a small sphere of it in water has no strong, clear peak between 0.5 and 5 eV, but rises to 81 μm² per μm³ by 5 eV. The sphere's plasmon needs ε₁ near −3.5 and a small ε₂.", "From 0.89 eV to 1.54 eV, ε₁ is negative for one polarisation and positive for another. But to count as hyperbolic it has to be larger in size than ε₂ in both, and no such range is 0.05 eV wide. Within that stretch it comes nearest at 1.19 eV, where ε is −14 + 52i at 8° from c and 12 + 43i nearly perpendicular to the bc plane."]}, "run_times": {"this_property": ["r²SCAN single point with independent-particle optics (8 atoms, 480 k-points, 240-point k-mesh for the optics, 118 bands, k·p interpolation between the k-points): 2.3 min on 4 vCPUs (AMD EPYC)."]}}